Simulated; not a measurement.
{"formula": "AgBiTeO6", "space_group": "P-31c", "property": "band gap", "method": {"name": "HSE06, without phonons or spin–orbit coupling, but for the values that name the coupling", "program": "dft", "known_error": "In our tests on 80 compounds of Cu or Ag, HSE06 missed the measured gap by 0.35 eV on average, and was usually too narrow."}, "notes": ["The change that spin–orbit coupling makes to the gap is from HSE06 made self-consistent with it.", "Coordinates of k are in the reciprocal axes of the conventional cell.", "The remaining notes are on the crystal's structure and ground state.", "r²SCAN puts Cu's and Ag's filled d levels too high, so such a compound's gap is typically 0.8 to 1.5 eV too narrow, and can close."], "caution": "Some of these results are doubtful; see the notes after them.", "values": {"band_gap_eV": 0.57, "gap_type": "direct", "valence_top_at": "Γ", "conduction_bottom_at": "Γ", "least_direct_gap_eV": 0.57, "band_gap_with_spin_orbit_eV": 0.56, "gap_type_with_spin_orbit": "indirect, but nearly direct", "least_direct_gap_with_spin_orbit_eV": 0.58}, "structure": {"cell": {"a": 5.424, "c": 10.039}, "sites": [["Ag", "2b", 0, 0, 0], ["Bi", "2c", "1/3", "2/3", 0.25], ["Te", "2d", "2/3", "1/3", 0.25], ["O", "12i", 0.0247, 0.3841, 0.6398]], "relaxed_in": "r²SCAN", "starting_structure": "a calculated one from the Alexandria database"}, "ground_state": {"method": "r²SCAN", "program": "dft", "energy_above_hull_meV_per_atom": 99, "band_gap_eV": 0.0, "band_gap_with_spin_orbit_eV": 0.0, "magnetic_order": "none"}, "notes_on_the_results": {"notes": ["The valence bands are as high at a point near k = (0.47, −0.24, 0.47), to within 0.01 eV.", "The structure was relaxed as a metal's, since r²SCAN leaves it no gap.", "In so narrow a gap the coupling may have inverted the bands, which this calculation doesn't check."]}, "run_times": {"this_property": ["HSE06 single point with band energies, 4 runs (18 atoms): from 31 s (48 k-points, bands at 3 k-points) to 45 s (75 k-points, bands at 10 k-points) on 16 vCPUs (AMD EPYC), summing to 2.6 min.", "HSE06 single point, 2 runs (18 atoms): 21 s (48 k-points) and 23 s (75 k-points) on 16 vCPUs (AMD EPYC).", "HSE06+SOC single point with band energies, 2 runs (18 atoms, 48 k-points): 2.8 min (bands at 3 k-points) and 2.8 min (bands at 2 k-points) on 32 vCPUs (AMD EPYC).", "Together these used 3.9 vCPU-hours."]}}